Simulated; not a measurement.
{"series": "Monolayers of α-In₂Se₃'s type, with X–Ga–S–Ga–Se from the bottom", "what_changes": "the element X", "about": "These values are gathered from the members' own records, and the series may have further members that aren't given here. A pair of members is compared in the methods that have both. The methods disagree on it if two put it in opposite orders, each by more than any stated margin, and it's otherwise too close to tell if one is within that margin. Signs are counted likewise. A percentage is null where the mean size is within the margin. Agreement between methods doesn't show that they're right.", "quantities": [{"quantity": "the size of the polarisation, in pC/m", "methods_and_checks": ["Plane-wave PAW DFT in VASP, for free-standing layers with static nuclei, each in its method's own structure. Any values in HSE06 or the RPA are instead single points on the r²SCAN+rVV10 structures. Each layer's type of structure is assumed, and it may never have been made in that form. The cell is hexagonal, with 5 atoms. In the polar form the planes are stacked as AbBcA from the bottom, so that the lower metal is fourfold and the upper one sixfold, and reversal swaps those. The polar shift is the middle anion's height over the metals' mean. A metal counts as sixfold if its second distance to that anion is under 1.38 times its first, unless both metals' are over 1.3 times and they have slid over 0.3 of the lattice constant from the stacking AbCaB. The barrier is the top of the path over the polar form, with that form's lattice held. Polarisations, energies and gaps weren't checked against measurements. r²SCAN+rVV10's polar displacements are 21% off those measured in bulk crystals."], "members": [{"member": "Ga₂SSe₂ (Se–Ga–S–Ga–Se from the bottom)", "note": "In r²SCAN another form lies lower. In r²SCAN its path has a deeper well, and so a climb that is greater than the barrier.", "r²SCAN+rVV10": 12.34, "r²SCAN": 12.07, "PBEsol": 11.48, "LDA": 11.85, "HSE06": 12.77}, {"member": "Ga₂S₂Se (S–Ga–S–Ga–Se from the bottom)", "note": "Its two polarities differ, and r²SCAN+rVV10's barrier back is 53 meV.", "r²SCAN+rVV10": 11.45, "r²SCAN": 11.21, "PBEsol": 10.36, "LDA": 10.8, "HSE06": 11.99}], "agreement": {"margin": 0.1, "all methods": {"on_each_member's_sign": {"agree": 2, "disagree": 0}, "on_each_pair's_order": {"agree": 1, "disagree": 0}}, "r²SCAN against r²SCAN+rVV10": {"on_each_member's_sign": {"agree": 2, "disagree": 0}, "on_each_pair's_order": {"agree": 1, "disagree": 0}, "mean_difference": -0.255, "mean_absolute_difference_as_percent_of_the_mean_size": 2.1, "mean_absolute_difference_in_changes_between_members_as_percent_of_their_mean_size": 3.4}, "PBEsol against r²SCAN+rVV10": {"on_each_member's_sign": {"agree": 2, "disagree": 0}, "on_each_pair's_order": {"agree": 1, "disagree": 0}, "mean_difference": -0.975, "mean_absolute_difference_as_percent_of_the_mean_size": 8.2, "mean_absolute_difference_in_changes_between_members_as_percent_of_their_mean_size": 25.8}, "LDA against r²SCAN+rVV10": {"on_each_member's_sign": {"agree": 2, "disagree": 0}, "on_each_pair's_order": {"agree": 1, "disagree": 0}, "mean_difference": -0.57, "mean_absolute_difference_as_percent_of_the_mean_size": 4.8, "mean_absolute_difference_in_changes_between_members_as_percent_of_their_mean_size": 18.0}, "HSE06 against r²SCAN+rVV10": {"on_each_member's_sign": {"agree": 2, "disagree": 0}, "on_each_pair's_order": {"agree": 1, "disagree": 0}, "mean_difference": 0.485, "mean_absolute_difference_as_percent_of_the_mean_size": 4.1, "mean_absolute_difference_in_changes_between_members_as_percent_of_their_mean_size": 12.4}}}, {"quantity": "the barrier to uniform reversal with the lattice held, in meV per cell", "methods_and_checks": ["Plane-wave PAW DFT in VASP, for free-standing layers with static nuclei, each in its method's own structure. Any values in HSE06 or the RPA are instead single points on the r²SCAN+rVV10 structures. Each layer's type of structure is assumed, and it may never have been made in that form. The cell is hexagonal, with 5 atoms. In the polar form the planes are stacked as AbBcA from the bottom, so that the lower metal is fourfold and the upper one sixfold, and reversal swaps those. The polar shift is the middle anion's height over the metals' mean. A metal counts as sixfold if its second distance to that anion is under 1.38 times its first, unless both metals' are over 1.3 times and they have slid over 0.3 of the lattice constant from the stacking AbCaB. The barrier is the top of the path over the polar form, with that form's lattice held. Polarisations, energies and gaps weren't checked against measurements. r²SCAN+rVV10's polar displacements are 21% off those measured in bulk crystals."], "members": [{"member": "Ga₂SSe₂ (Se–Ga–S–Ga–Se from the bottom)", "note": "In r²SCAN another form lies lower. In r²SCAN its path has a deeper well, and so a climb that is greater than the barrier.", "r²SCAN+rVV10": 20.96, "r²SCAN": 8.78, "PBEsol": 71.47, "LDA": 88.5, "HSE06": 6.2}, {"member": "Ga₂S₂Se (S–Ga–S–Ga–Se from the bottom)", "note": "Its two polarities differ, and r²SCAN+rVV10's barrier back is 53 meV.", "r²SCAN+rVV10": 82.91, "r²SCAN": 65.74, "PBEsol": 120.54, "LDA": 133.11, "HSE06": 65.3}], "agreement": {"margin": 0.5, "all methods": {"on_each_member's_sign": {"agree": 2, "disagree": 0}, "on_each_pair's_order": {"agree": 1, "disagree": 0}}, "r²SCAN against r²SCAN+rVV10": {"on_each_member's_sign": {"agree": 2, "disagree": 0}, "on_each_pair's_order": {"agree": 1, "disagree": 0}, "mean_difference": -14.7, "mean_absolute_difference_as_percent_of_the_mean_size": 28.3, "mean_absolute_difference_in_changes_between_members_as_percent_of_their_mean_size": 8.1}, "PBEsol against r²SCAN+rVV10": {"on_each_member's_sign": {"agree": 2, "disagree": 0}, "on_each_pair's_order": {"agree": 1, "disagree": 0}, "mean_difference": 44.1, "mean_absolute_difference_as_percent_of_the_mean_size": 84.9, "mean_absolute_difference_in_changes_between_members_as_percent_of_their_mean_size": 20.8}, "LDA against r²SCAN+rVV10": {"on_each_member's_sign": {"agree": 2, "disagree": 0}, "on_each_pair's_order": {"agree": 1, "disagree": 0}, "mean_difference": 58.9, "mean_absolute_difference_as_percent_of_the_mean_size": 113.4, "mean_absolute_difference_in_changes_between_members_as_percent_of_their_mean_size": 28.0}, "HSE06 against r²SCAN+rVV10": {"on_each_member's_sign": {"agree": 2, "disagree": 0}, "on_each_pair's_order": {"agree": 1, "disagree": 0}, "mean_difference": -16.2, "mean_absolute_difference_as_percent_of_the_mean_size": 31.2, "mean_absolute_difference_in_changes_between_members_as_percent_of_their_mean_size": 4.6}}}, {"quantity": "the energy with sixfold metals and the middle anion centred (AbCaB) over the polar form's, on that form's lattice, in meV per cell", "methods_and_checks": ["Plane-wave PAW DFT in VASP, for free-standing layers with static nuclei, each in its method's own structure. Any values in HSE06 or the RPA are instead single points on the r²SCAN+rVV10 structures. Each layer's type of structure is assumed, and it may never have been made in that form. The cell is hexagonal, with 5 atoms. In the polar form the planes are stacked as AbBcA from the bottom, so that the lower metal is fourfold and the upper one sixfold, and reversal swaps those. The polar shift is the middle anion's height over the metals' mean. A metal counts as sixfold if its second distance to that anion is under 1.38 times its first, unless both metals' are over 1.3 times and they have slid over 0.3 of the lattice constant from the stacking AbCaB. The barrier is the top of the path over the polar form, with that form's lattice held. Polarisations, energies and gaps weren't checked against measurements. r²SCAN+rVV10's polar displacements are 21% off those measured in bulk crystals."], "members": [{"member": "Ga₂SSe₂ (Se–Ga–S–Ga–Se from the bottom)", "note": "In r²SCAN another form lies lower. In r²SCAN its path has a deeper well, and so a climb that is greater than the barrier.", "r²SCAN+rVV10": 609.25, "r²SCAN": 667.04, "PBEsol": 505.4, "LDA": 486.14, "HSE06": 668.74}, {"member": "Ga₂S₂Se (S–Ga–S–Ga–Se from the bottom)", "note": "Its two polarities differ, and r²SCAN+rVV10's barrier back is 53 meV.", "r²SCAN+rVV10": 532.78, "r²SCAN": 587.08, "PBEsol": 430.36, "LDA": 412.65, "HSE06": 588.69}], "agreement": {"margin": 0.5, "all methods": {"on_each_member's_sign": {"agree": 2, "disagree": 0}, "on_each_pair's_order": {"agree": 1, "disagree": 0}}, "r²SCAN against r²SCAN+rVV10": {"on_each_member's_sign": {"agree": 2, "disagree": 0}, "on_each_pair's_order": {"agree": 1, "disagree": 0}, "mean_difference": 56.0, "mean_absolute_difference_as_percent_of_the_mean_size": 9.8, "mean_absolute_difference_in_changes_between_members_as_percent_of_their_mean_size": 4.6}, "PBEsol against r²SCAN+rVV10": {"on_each_member's_sign": {"agree": 2, "disagree": 0}, "on_each_pair's_order": {"agree": 1, "disagree": 0}, "mean_difference": -103.0, "mean_absolute_difference_as_percent_of_the_mean_size": 18.1, "mean_absolute_difference_in_changes_between_members_as_percent_of_their_mean_size": 1.9}, "LDA against r²SCAN+rVV10": {"on_each_member's_sign": {"agree": 2, "disagree": 0}, "on_each_pair's_order": {"agree": 1, "disagree": 0}, "mean_difference": -122.0, "mean_absolute_difference_as_percent_of_the_mean_size": 21.3, "mean_absolute_difference_in_changes_between_members_as_percent_of_their_mean_size": 3.9}, "HSE06 against r²SCAN+rVV10": {"on_each_member's_sign": {"agree": 2, "disagree": 0}, "on_each_pair's_order": {"agree": 1, "disagree": 0}, "mean_difference": 57.7, "mean_absolute_difference_as_percent_of_the_mean_size": 10.1, "mean_absolute_difference_in_changes_between_members_as_percent_of_their_mean_size": 4.7}}}, {"quantity": "the polar shift, in Å", "methods_and_checks": ["Plane-wave PAW DFT in VASP, for free-standing layers with static nuclei, each in its method's own structure. Any values in HSE06 or the RPA are instead single points on the r²SCAN+rVV10 structures. Each layer's type of structure is assumed, and it may never have been made in that form. The cell is hexagonal, with 5 atoms. In the polar form the planes are stacked as AbBcA from the bottom, so that the lower metal is fourfold and the upper one sixfold, and reversal swaps those. The polar shift is the middle anion's height over the metals' mean. A metal counts as sixfold if its second distance to that anion is under 1.38 times its first, unless both metals' are over 1.3 times and they have slid over 0.3 of the lattice constant from the stacking AbCaB. The barrier is the top of the path over the polar form, with that form's lattice held. Polarisations, energies and gaps weren't checked against measurements. r²SCAN+rVV10's polar displacements are 21% off those measured in bulk crystals."], "members": [{"member": "Ga₂SSe₂ (Se–Ga–S–Ga–Se from the bottom)", "note": "In r²SCAN another form lies lower. In r²SCAN its path has a deeper well, and so a climb that is greater than the barrier.", "r²SCAN+rVV10": 0.342, "r²SCAN": 0.342, "PBEsol": 0.357, "LDA": 0.357}, {"member": "Ga₂S₂Se (S–Ga–S–Ga–Se from the bottom)", "note": "Its two polarities differ, and r²SCAN+rVV10's barrier back is 53 meV.", "r²SCAN+rVV10": 0.337, "r²SCAN": 0.337, "PBEsol": 0.351, "LDA": 0.351}], "agreement": {"margin": 0.01, "all methods": {"on_each_member's_sign": {"agree": 2, "disagree": 0}, "on_each_pair's_order": {"agree": 0, "disagree": 0, "too_close_to_tell": 1}}, "r²SCAN against r²SCAN+rVV10": {"on_each_member's_sign": {"agree": 2, "disagree": 0}, "on_each_pair's_order": {"agree": 0, "disagree": 0, "too_close_to_tell": 1}, "mean_difference": 0.0, "mean_absolute_difference_as_percent_of_the_mean_size": 0.0, "mean_absolute_difference_in_changes_between_members_as_percent_of_their_mean_size": null}, "PBEsol against r²SCAN+rVV10": {"on_each_member's_sign": {"agree": 2, "disagree": 0}, "on_each_pair's_order": {"agree": 0, "disagree": 0, "too_close_to_tell": 1}, "mean_difference": 0.0145, "mean_absolute_difference_as_percent_of_the_mean_size": 4.3, "mean_absolute_difference_in_changes_between_members_as_percent_of_their_mean_size": null}, "LDA against r²SCAN+rVV10": {"on_each_member's_sign": {"agree": 2, "disagree": 0}, "on_each_pair's_order": {"agree": 0, "disagree": 0, "too_close_to_tell": 1}, "mean_difference": 0.0145, "mean_absolute_difference_as_percent_of_the_mean_size": 4.3, "mean_absolute_difference_in_changes_between_members_as_percent_of_their_mean_size": null}}}, {"quantity": "the gap, in eV", "methods_and_checks": ["Plane-wave PAW DFT in VASP, for free-standing layers with static nuclei, each in its method's own structure. Any values in HSE06 or the RPA are instead single points on the r²SCAN+rVV10 structures. Each layer's type of structure is assumed, and it may never have been made in that form. The cell is hexagonal, with 5 atoms. In the polar form the planes are stacked as AbBcA from the bottom, so that the lower metal is fourfold and the upper one sixfold, and reversal swaps those. The polar shift is the middle anion's height over the metals' mean. A metal counts as sixfold if its second distance to that anion is under 1.38 times its first, unless both metals' are over 1.3 times and they have slid over 0.3 of the lattice constant from the stacking AbCaB. The barrier is the top of the path over the polar form, with that form's lattice held. Polarisations, energies and gaps weren't checked against measurements. r²SCAN+rVV10's polar displacements are 21% off those measured in bulk crystals."], "members": [{"member": "Ga₂SSe₂ (Se–Ga–S–Ga–Se from the bottom)", "note": "In r²SCAN another form lies lower. In r²SCAN its path has a deeper well, and so a climb that is greater than the barrier.", "r²SCAN+rVV10": 1.772, "r²SCAN": 1.824, "PBEsol": 1.388, "PBEsol with spin–orbit coupling": 1.249, "LDA": 1.313, "HSE06": 2.244}, {"member": "Ga₂S₂Se (S–Ga–S–Ga–Se from the bottom)", "note": "Its two polarities differ, and r²SCAN+rVV10's barrier back is 53 meV.", "r²SCAN+rVV10": 1.432, "r²SCAN": 1.437, "PBEsol": 0.952, "PBEsol with spin–orbit coupling": 0.816, "LDA": 0.93, "HSE06": 1.849}], "agreement": {"margin": 0.02, "all methods": {"on_each_member's_sign": {"agree": 2, "disagree": 0}, "on_each_pair's_order": {"agree": 1, "disagree": 0}}, "r²SCAN against r²SCAN+rVV10": {"on_each_member's_sign": {"agree": 2, "disagree": 0}, "on_each_pair's_order": {"agree": 1, "disagree": 0}, "mean_difference": 0.0285, "mean_absolute_difference_as_percent_of_the_mean_size": 1.8, "mean_absolute_difference_in_changes_between_members_as_percent_of_their_mean_size": 13.8}, "PBEsol against r²SCAN+rVV10": {"on_each_member's_sign": {"agree": 2, "disagree": 0}, "on_each_pair's_order": {"agree": 1, "disagree": 0}, "mean_difference": -0.432, "mean_absolute_difference_as_percent_of_the_mean_size": 27.0, "mean_absolute_difference_in_changes_between_members_as_percent_of_their_mean_size": 28.2}, "PBEsol with spin–orbit coupling against r²SCAN+rVV10": {"on_each_member's_sign": {"agree": 2, "disagree": 0}, "on_each_pair's_order": {"agree": 1, "disagree": 0}, "mean_difference": -0.569, "mean_absolute_difference_as_percent_of_the_mean_size": 35.5, "mean_absolute_difference_in_changes_between_members_as_percent_of_their_mean_size": 27.4}, "LDA against r²SCAN+rVV10": {"on_each_member's_sign": {"agree": 2, "disagree": 0}, "on_each_pair's_order": {"agree": 1, "disagree": 0}, "mean_difference": -0.48, "mean_absolute_difference_as_percent_of_the_mean_size": 30.0, "mean_absolute_difference_in_changes_between_members_as_percent_of_their_mean_size": 12.6}, "HSE06 against r²SCAN+rVV10": {"on_each_member's_sign": {"agree": 2, "disagree": 0}, "on_each_pair's_order": {"agree": 1, "disagree": 0}, "mean_difference": 0.445, "mean_absolute_difference_as_percent_of_the_mean_size": 27.7, "mean_absolute_difference_in_changes_between_members_as_percent_of_their_mean_size": 16.2}}}]}